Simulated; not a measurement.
{"formula": "Ca6Sb2AsP", "space_group": "P2_1/c", "property": "point defect", "of": {"defect": "Sb vacancy"}, "method": {"name": "HSE06 supercell at one k-point, with the atoms held where r²SCAN+rVV10 left them after a search in PBEsol, and corrected for its size", "program": "VASP 6.6.1, with our DFT code for the band gap and the permittivities, and pydefect 0.10.1 for the correction", "known_error": "Seven anion vacancies' levels were 0.5 eV from measured ones on average."}, "notes": ["Charges from +3 to −1 were calculated, in a supercell of 60 atoms whose images lie 10.8 Å apart. There, at one mean-value k-point, away from Γ, VASP relaxed ten defect structures with PBEsol, and then, with r²SCAN+rVV10, the best at each charge that the defect held. A relaxation stops, often at its first step in the second functional, once it is predicted to gain under 4 meV more in the first or 8 meV in the second, and that gain is counted. One that runs out of steps may have up to 50 meV left. The size correction (after Kumagai and Oba) uses a static permittivity of 16 to 28 by axis.", "The remaining notes are on the crystal's structure and ground state.", "The gap in r²SCAN+rVV10 is typically 20 to 30% too narrow, by our tests."], "values": {"host_band_gap_eV": 1.69, "stable_charges": [3, 2, 1, 0], "transition_levels": [{"charges": "+3/+2", "above_valence_band_eV": 0.46, "below_conduction_band_eV": 1.23}, {"charges": "+2/+1", "above_valence_band_eV": 0.86, "below_conduction_band_eV": 0.83}, {"charges": "+1/0", "above_valence_band_eV": 1.63, "below_conduction_band_eV": 0.06}]}, "structure": {"cell": {"a": 7.446, "b": 7.862, "c": 12.933, "beta": 125.13}, "sites": [["Ca", "4e", 0.1357, 0.1926, 0.4413], ["Ca", "4e", 0.251, 0.6976, 0.4402], ["Ca", "4e", 0.3712, 0.0525, 0.2526], ["Sb", "4e", 0.2296, 0.0696, 0.7498], ["As", "2a", 0, 0, 0], ["P", "2d", 0.5, 0, 0.5]], "relaxed_in": "r²SCAN+rVV10", "starting_structure": "a calculated one from the Alexandria database"}, "ground_state": {"method": "r²SCAN+rVV10", "program": "our DFT code", "energy_above_hull_meV_per_atom": 13, "magnetic_order": "none"}, "notes_on_the_results": {"notes": ["VASP then ran HSE06 on five of the defect's structures and on the perfect cell, with the atoms held. Those are the states that were stable in r²SCAN or might become so, and the hybrid hasn't tested any other charge. The valence-band top is the perfect cell's highest level, moved by r²SCAN's step from its k-point to the true top, and the gap of 1.7 eV is HSE06's by our DFT code. These values leave out spin–orbit coupling, which narrows the ground state's gap by 0.07 eV.", "As the Fermi level rises through the gap, the defect's charge goes from +3 to +2, then +1, then 0. (+3/+2) lies 0.46 eV above the valence-band top and 1.23 eV below the conduction-band bottom. (+2/+1) lies 0.86 eV above the valence-band top and 0.83 eV below the conduction-band bottom. (+1/0) lies 1.63 eV above the valence-band top and 0.06 eV below the conduction-band bottom. No negative state was found to be stable in the gap (though the crossing (0/−1) lies only 0.34 eV inside the conduction band).", "Counting from the valence-band top, the study from r²SCAN+rVV10's energies, in the same gap, has (+3/+2) at 0.35 eV; (+2/+1) at 0.84 eV; (+1/0) at 1.44 eV.", "At a charge of +3, its 8 nearest Ca (at first 3.14 to 3.77 Å away) move by 0.3 to 0.7 Å outwards. At a charge of +2, with one unpaired electron and 53% of the atoms' spin on four Ca, one As and one P, its 8 nearest Ca (at first 3.14 to 3.77 Å away) move by up to 0.4 Å outwards. At a charge of +1, its 8 nearest Ca (at first 3.14 to 3.77 Å away) move by up to 0.3 Å outwards and 0.1 Å inwards. At a charge of 0, with one unpaired electron and 35% of the atoms' spin on two Ca, its 8 nearest Ca (at first 3.14 to 3.77 Å away) move by up to 0.3 Å outwards and 0.2 Å inwards."]}, "run_times": {"this_property": ["Our DFT code, r²SCAN single point (20 atoms, 18 k-points): 20 s on 4 vCPUs (AMD EPYC).", "Our DFT code, r²SCAN single point (20 atoms, 72 k-points): 15 s on 16 vCPUs (AMD EPYC).", "Our DFT code, r²SCAN single point with band energies (20 atoms, 18 k-points, bands at 53 k-points): 15 s on 16 vCPUs (AMD EPYC).", "Our DFT code, r²SCAN single point with band energies (20 atoms, 18 k-points, bands at 5 k-points): 20 s on 4 vCPUs (AMD EPYC).", "Our DFT code, HSE06 single point (20 atoms, 24 k-points): 3.8 min on 32 vCPUs (AMD EPYC).", "Our DFT code, r²SCAN single point with band energies (20 atoms, 36 k-points, bands at 4 k-points): 11 s on 16 vCPUs (AMD EPYC).", "Our DFT code, r²SCAN DFPT Γ-point phonons, permittivity and Born charges with their ground state (20 atoms, 36 k-points, further k-points of its own for the field's response): 3.1 min on 16 vCPUs (Intel Xeon).", "pydefect, finite-size charge corrections, 16 runs: 2 to 3 s each on 4 vCPUs (AMD EPYC), summing to 46 s.", "Its runs, timed or not, include those on the perfect crystal, and the semilocal search for the defect's structures."]}}